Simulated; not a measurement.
{"formula": "SrFeF5", "space_group": "Immm", "property": "electric field gradients and quadrupole couplings", "method": {"name": "r²SCAN+U (U = 2.5 eV on Fe)", "program": "dft", "known_error": "In our tests on 74 crystals, none a known magnet or with a U, 83 quadrupole couplings lay typically 10% from the measured ones, but small ones can be far off, and in four salts with nearly degenerate d orbitals Fe's Mössbauer splittings were mostly 1.6 to 3 times too large."}, "notes": ["The gradients are for atoms at rest. Vzz is the tensor's principal value of largest size. A coupling is the size of eQVzz/h, for the isotope's tabulated quadrupole moment Q (Stone, IAEA, INDC(NDS)-0833, 2021). A site's number counts its element's sites in the structure's order.", "The gradients are those of the magnetic state, whose order, uneven filling of the orbitals or slight distortion can give a site a gradient or an asymmetry that the structure's symmetry forbids. Where it makes a site's atoms differ, the largest is given. An NQR line leaves out the hyperfine field of that order, which would split it.", "The remaining notes are on the crystal's structure and ground state.", "In our tests on five chlorides and bromides, the gap in r²SCAN with a U was up to 1.5 eV too narrow. We have tested no fluoride, whose gap may be several eV too narrow.", "r²SCAN+U can choose the wrong magnetic order, or give one to a crystal that really has none."], "values": {"sites": {"Sr": {"Vzz_1e21_V_per_m2": 7.9, "asymmetry": 0.11, "Vzz_axis": "along b", "isotope": "87Sr", "quadrupole_coupling_size_MHz": 58.2, "highest_NQR_line_MHz": 9.7}, "Fe": {"Vzz_1e21_V_per_m2": -6.08, "asymmetry": 0.69}, "F1": {"Vzz_1e21_V_per_m2": 11.4, "asymmetry": 0.32}, "F2": {"Vzz_1e21_V_per_m2": 6.09, "asymmetry": 0.56}, "F3": {"Vzz_1e21_V_per_m2": 7.31, "asymmetry": 0.01}}}, "structure": {"cell": {"a": 3.977, "b": 6.771, "c": 8.512}, "sites": [["Sr", "2a", 0, 0, 0], ["Fe", "2c", 0.5, 0.5, 0], ["F", "2d", 0.5, 0, 0.5], ["F", "4h", 0, 0.2882, 0.5], ["F", "4i", 0, 0, 0.2782]], "relaxed_in": "r²SCAN+U (U = 2.5 eV on Fe)", "starting_structure": "a calculated one from the Open Quantum Materials Database"}, "ground_state": {"method": "r²SCAN+U", "program": "dft", "energy_above_hull_meV_per_atom": 45, "magnetic_order": "antiferromagnetic"}, "notes_on_the_results": {"notes": ["The remaining notes are on the crystal's structure and ground state.", "The crystal's relaxation began in space group C2/m with 7 atoms in the primitive cell, and ended within 0.03 Å of the higher symmetry of space group Immm.", "The crystal lies 45 meV per atom above another structure of this formula, a measured one (COD 1525539) in space group P2_1/c."]}, "run_times": {"this_property": ["r²SCAN+U single point with electric field gradients (14 atoms, 225 k-points, spin-polarised): 46 s on 16 vCPUs (Intel Xeon)."]}}